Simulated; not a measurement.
{"title": "On ZnF₂(110), one Zn atom takes 1 CO", "sort": "ligand addition", "process": "A model of a step in thermal atomic layer etching. Materials and reagents are varied systematically, so this pair needn't be a known or workable etch.", "surface": "ZnF₂(110). The reacting atom is one of the top Zn atoms, chosen for its low coordination. It starts with 5 F as neighbours, of which no F is terminal.", "notation": "Each energy is that of its equation's right side less the left, so it's negative where energy is released. What isn't in square brackets is a gas.", "series": [{"series": "On fluorides and fluorinated surfaces, a metal atom takes 1 CO", "what_changes": "the surface", "here": "ZnF₂(110)"}, {"series": "On the (110) face of a rutile difluoride, a metal atom takes 1 CO", "what_changes": "the compound", "here": "ZnF₂"}, {"series": "On ZnF₂(110), one Zn atom takes 1 of a neutral base", "what_changes": "the ligand", "here": "CO"}, {"series": "On ZnF₂(110), one Zn atom takes one CO after another", "what_changes": "their number", "here": 1}], "method": {"slab": "The slab was cut from the crystal, at r²SCAN+rVV10's lattice, as a stoichiometric and nonpolar one whose ending the learned potential PET-MAD chose. Both its sides were relaxed in r²SCAN+rVV10 before its lowest atoms were held. For this record DFT relaxed all but the 40 held atoms of the slab's 144 (Zn₄₈F₉₆), in a periodic cell of 13.24 by 14.13 Å at 62° (1.65 nm²) that is 30 Å high.", "dft": "Plane-wave PAW DFT in our DFT code, with a cutoff of 570 eV (around which the plane waves fade out), the Γ point alone, Gaussian smearing of 0.02 eV and a dipole correction. Each gas is one molecule in a box, at the same cutoff. Structures were converged on r²SCAN+rVV10's own forces, to 0.03 eV/Å unless a doubt says otherwise, by our optimiser, in which a learned potential only chooses the next point. Each energy is then a single point with a search for lower electronic states, magnetic ones included. The values in HSE06-D3(BJ), rev-vdW-DF2, RPBE and ωB97M-V are such single points on r²SCAN+rVV10's structures, and not those methods' own minima or saddles. RPBE has no dispersion term, so can put a state that dispersion binds, as it does a large adsorbed molecule, far too high.", "search": "Each changed surface was searched with the potential PET-MAD-S 1.6, learned from r²SCAN without spin, with D3(BJ) added, in 144 to 624 relaxations from random starts, short hot dynamics, ligands placed anew and hops of anions. Only forms in which every ligand is whole and bonded to the reacting atom, and no other metal atom has moved by over 1.6 Å, were counted. Those counts include a deeper search, from new starts and with more moves of anions, for the surface without its Zn atom and 2 F. The vacancy was also searched without the limit on moves. Molecules' shapes and spins were searched with the learned potential OrbMol-v2. DFT relaxed the lowest one or few of each, and its own lowest is given. A lower form may exist.", "crystal": "The bulk crystal is ZnF₂ in the space group P4_2/mnm, relaxed in r²SCAN+rVV10, with a 5×5×7 mesh of k-points."}, "known_errors": ["This sort of step hasn't been checked against measurements on surfaces.", "A search with twice the effort and another seed led DFT to a form of one of the changed surfaces over 0.1 eV lower in 11 of 46 repeated cases (by up to 1.33 eV). Those repeats were made without any deeper search. On halides, slabs with 1.5 to 2.1 times the atoms changed 12 cases' energies by 0.076 eV on average (2.1% of their mean size), and by at most 0.22. VASP, on the same structures and where it found the same total moments, changed 26 cases' energies by 0.035 eV on average (1.3% of their mean size), and by at most 0.18. A finer k-mesh changed 24 cases' energies by 0.007 eV on average (0.2% of their mean size), and by at most 0.08.", "With two or more ligands on the atom, one search alone can miss a far lower form. ", "Molecules and crystals passed our check of the changes between like cases, against measured or tabulated enthalpies, which include the vibrations that these energies lack. r²SCAN+rVV10's mean errors, with their shares of the enthalpies' mean size, were 0.17 eV (5%) for 19 sublimations of halides, 0.10 eV (9%) for 13 gaseous dimers and adducts, 0.31 eV (33%) for 9 gas reactions that each exchange two to four F for Cl (half of it from InF₃ alone) and 0.33 eV (35%) for 4 reactions that form gaseous acetylacetonates. In the first two groups its values mostly lie above the enthalpies. On r²SCAN+rVV10's structures the four shares were 4, 8, 50 and 52% in HSE06-D3(BJ); 11, 10, 39 and 46% in rev-vdW-DF2; 43, 42, 41 and 53% in RPBE; 4, 5, 35 and 24% in ωB97M-V.", "Energies are electronic ones, extrapolated to no smearing, with no zero-point, thermal or entropy terms and no spin–orbit coupling. They hold for this slab and coverage, and the slab's size wasn't varied for this case.", "These are differences between minima. No barrier was calculated, nor any decomposition of the ligands, and each gas is the one written molecule, though some would condense or form larger ones."], "values": [{"quantity": "energy to take up the last ligand", "definition": "[the starting surface] + CO → [the surface with 1 CO on its Zn atom]", "eV": {"r²SCAN+rVV10": -0.68, "HSE06-D3(BJ)": -0.56, "rev-vdW-DF2": -0.56, "RPBE": -0.16, "ωB97M-V": -0.56}, "agreement": "The 4 methods with dispersion agree on the sign, and span 0.12 eV, or 18% of r²SCAN+rVV10's value. RPBE, without dispersion, has the same sign as r²SCAN+rVV10."}, {"quantity": "energy for the atom to leave with its ligands", "definition": "[the surface with 1 CO on its Zn atom] → [the surface without its Zn atom and 2 F] + ZnF₂(CO)", "eV": {"r²SCAN+rVV10": 4.43, "HSE06-D3(BJ)": 3.91, "rev-vdW-DF2": 3.47, "RPBE": 1.9, "ωB97M-V": 4.2}, "agreement": "The 4 methods with dispersion agree on the sign, and span 0.96 eV, or 22% of r²SCAN+rVV10's value. RPBE, without dispersion, has the same sign as r²SCAN+rVV10."}, {"quantity": "energy for the atom to leave as its plain halide", "definition": "[the starting surface] → [the surface without its Zn atom and 2 F] + ZnF₂", "eV": {"r²SCAN+rVV10": 4.03, "HSE06-D3(BJ)": 3.59, "rev-vdW-DF2": 3.09, "RPBE": 1.83, "ωB97M-V": 3.85}, "agreement": "The 4 methods with dispersion agree on the sign, and span 0.94 eV, or 23% of r²SCAN+rVV10's value. RPBE, without dispersion, has the same sign as r²SCAN+rVV10."}, {"quantity": "energy of the whole removal from this site", "definition": "[the starting surface] + CO → [the surface without its Zn atom and 2 F] + ZnF₂(CO)", "eV": {"r²SCAN+rVV10": 3.75, "HSE06-D3(BJ)": 3.35, "rev-vdW-DF2": 2.91, "RPBE": 1.74, "ωB97M-V": 3.64}, "agreement": "The 4 methods with dispersion agree on the sign, and span 0.84 eV, or 22% of r²SCAN+rVV10's value. RPBE, without dispersion, has the same sign as r²SCAN+rVV10."}, {"quantity": "energy of the vacancy's healing", "definition": "[the surface without its Zn atom and 2 F] → [the surface without its Zn atom and 2 F, with its other metal atoms free to change sites]", "eV": {"HSE06-D3(BJ)": -0.65, "rev-vdW-DF2": -0.64, "RPBE": -0.57, "ωB97M-V": -0.68}}, {"quantity": "energy of the whole removal from the bulk crystal", "definition": "[one Zn atom's share of the bulk crystal] + CO → ZnF₂(CO)", "eV": {"r²SCAN+rVV10": 2.57, "HSE06-D3(BJ)": 2.34, "rev-vdW-DF2": 1.98, "RPBE": 1.19, "ωB97M-V": 2.51}, "agreement": "The 4 methods with dispersion agree on the sign, and span 0.59 eV, or 23% of r²SCAN+rVV10's value. RPBE, without dispersion, has the same sign as r²SCAN+rVV10."}], "notes": ["The energies of leaving and removal are to the vacancy at the atom's own site. Adding the energy of healing gives them once its neighbours have moved."], "states": {"about": "All of these are r²SCAN+rVV10's, unless a key names another method. An atom's number is its place in the cell, and a bonded neighbour is any atom within about 1.3 times the sum of the covalent radii. A slab's gap and edges are those of the whole thin slab at its k-points, surface states and underside included, so they aren't the material's own. Where a molecule has no bound empty level, its LUMO is a state of its box. The dipole is the whole cell's, and is positive where its positive end is on top. Numbers differ from state to state. Positions are those of the reacting atom, its ligands and their bonded neighbours, or of the atoms around a vacancy, with the vacuum along +z.", "each": [{"state": "the starting surface", "formula": "Zn₄₈F₉₆", "bonded_neighbours_Å": {"Zn43": "F87 1.96, F100 2.00, F120 2.00, F97 2.00, F123 2.00"}, "bonds_that_tie_it_to_the_surface_Å": {"Zn43": [1.96, 2.0, 2.0, 2.0, 2.0]}, "bader_charges_e": {"Zn43": 1.52}, "gap_eV": {"r²SCAN+rVV10": 3.79, "HSE06-D3(BJ)": 5.55}, "band_edges_from_the_vacuum_eV": {"r²SCAN+rVV10": {"highest_filled": -8.34, "lowest_empty": -4.55}, "HSE06-D3(BJ)": {"highest_filled": -9.63, "lowest_empty": -4.08}}, "dipole_e_Å": -0.05, "positions_Å": "Zn43 9.98 6.24 13.81; F87 9.83 6.24 11.85; F97 11.22 4.68 13.87; F100 11.22 7.80 13.88; F120 8.77 4.68 14.12; F123 8.77 7.80 14.12"}, {"state": "the surface with 1 CO on its Zn atom", "formula": "Zn₄₈COF₉₆", "bonded_neighbours_Å": {"Zn43": "F87 2.01, F97 2.05, F100 2.05, F120 2.05, F123 2.05, C145 2.17"}, "bonds_that_tie_it_to_the_surface_Å": {"Zn43": [2.01, 2.05, 2.05, 2.05, 2.05]}, "ligands'_bonds_to_metal_atoms_Å": ["CO: C145–Zn43 2.17"], "rise_from_its_starting_place_Å": 0.12, "bader_charges_e": {"Zn43": 1.49, "C145": 1.22, "sum over the ligands": 0.09}, "gap_eV": {"r²SCAN+rVV10": 3.83, "HSE06-D3(BJ)": 5.6}, "band_edges_from_the_vacuum_eV": {"r²SCAN+rVV10": {"highest_filled": -8.08, "lowest_empty": -4.25}, "HSE06-D3(BJ)": {"highest_filled": -9.37, "lowest_empty": -3.78}}, "dipole_e_Å": 0.23, "positions_Å": "Zn43 10.04 6.24 13.93; F87 9.84 6.24 11.93; F97 11.25 4.60 13.74; F100 11.25 7.89 13.74; F120 8.77 4.64 14.09; F123 8.77 7.85 14.09; C145 10.46 6.25 16.06; O146 10.68 6.26 17.15"}, {"state": "CO", "formula": "CO", "bader_charges_e": {"C1": 1.21}}, {"state": "the surface without its Zn atom and 2 F", "formula": "Zn₄₇F₉₄", "other_starts_relaxed_by_dft_lie_higher_by_eV": [0.1, 0.11], "bonded_neighbours_Å": {"F86": "Zn15 1.92, Zn17 1.93", "F96": "Zn42 1.90, Zn22 1.92", "F99": "Zn24 1.90, Zn43 1.91", "F119": "Zn42 1.91, Zn36 1.92", "Zn43": "F128 1.88, F99 1.91, F90 1.99, F124 2.08, F102 2.10", "Zn36": "F131 1.91, F119 1.92, F121 1.96, F118 2.06, F120 2.14", "Zn38": "F128 1.93, F132 1.93, F131 1.95, F123 2.15, F122 2.17, F121 2.22", "Zn22": "F127 1.92, F96 1.92, F97 1.97, F94 2.00, F95 2.18"}, "gap_eV": {"r²SCAN+rVV10": 3.79, "HSE06-D3(BJ)": 5.56}, "dipole_e_Å": 0.13, "positions_Å": "Zn22 13.20 4.50 13.74; Zn36 6.74 4.86 13.82; Zn38 6.72 7.88 14.09; Zn43 10.00 9.27 13.84; F86 9.79 6.23 11.87; F96 11.29 4.52 13.95; F99 11.41 7.98 13.91; F119 8.34 4.06 14.52"}, {"state": "ZnF₂(CO)", "formula": "ZnCOF₂", "bonded_neighbours_Å": {"Zn1": "F2 1.73, F3 1.73, C4 2.42"}, "bader_charges_e": {"Zn1": 1.36, "F2": -0.71, "F3": -0.71, "C4": 1.22}, "homo_lumo_gap_eV": {"r²SCAN+rVV10": 5.24, "HSE06-D3(BJ)": 6.98}, "positions_Å": "Zn1 8.37 9.52 8.00; F2 7.95 9.79 9.66; F3 8.93 9.56 6.36; C4 7.47 7.27 7.86; O5 7.07 6.23 7.76"}, {"state": "ZnF₂", "formula": "ZnF₂", "bonded_neighbours_Å": {"Zn1": "F3 1.71, F2 1.71"}, "bader_charges_e": {"Zn1": 1.36, "F3": -0.68}}, {"state": "the surface without its Zn atom and 2 F, with its other metal atoms free to change sites", "formula": "Zn₄₇F₉₄", "other_starts_relaxed_by_dft_lie_higher_by_eV": [0.11], "bonded_neighbours_Å": {"Zn38": "F122 1.93, F86 1.97, F96 2.01, F120 2.03, F131 2.03", "F86": "Zn38 1.97, Zn15 2.03, Zn17 2.03", "F96": "Zn42 1.98, Zn38 2.01, Zn22 2.12", "F120": "Zn24 2.03, Zn43 2.03, Zn38 2.03", "Zn43": "F122 1.93, F90 1.97, F101 2.01, F120 2.03, F123 2.03", "Zn42": "F82 1.96, F96 1.98, F115 2.00, F93 2.01, F131 2.02", "Zn24": "F128 1.94, F127 1.94, F120 2.03, F98 2.03, F99 2.14, F97 2.14", "Zn36": "F119 1.88, F130 1.91, F117 2.01, F118 2.07, F131 2.07"}, "gap_eV": {"r²SCAN+rVV10": 3.79, "HSE06-D3(BJ)": 5.55}, "dipole_e_Å": 0.3}]}, "run_times": ["r²SCAN+rVV10 relaxation in our DFT code, with the learned potential PET-MAD choosing the steps, 7 runs (141 to 146 atoms): 34 to 82 s each on 16 vCPUs (AMD EPYC).", "r²SCAN+rVV10 single point in our DFT code, with a search for lower electronic states, 7 runs (141 to 146 atoms): 64 to 303 s each on 16 vCPUs (AMD EPYC, Intel Xeon).", "search for low forms with the learned potential PET-MAD and D3(BJ), 4 runs (141 to 146 atoms): 919 to 4,785 s each on 16 vCPUs (AMD EPYC, Intel Xeon).", "search for low forms with the learned potential PET-MAD and D3(BJ), 2 runs (141 to 144 atoms): 1,988 to 2,667 s each on 32 vCPUs (AMD EPYC, Intel Xeon).", "rev-vdW-DF2 single point in our DFT code, with a search for lower electronic states, 4 runs (141 to 146 atoms): 45 to 174 s each on 16 vCPUs (AMD EPYC, Intel Xeon).", "RPBE single point in our DFT code, with a search for lower electronic states, 4 runs (141 to 146 atoms): 33 to 182 s each on 16 vCPUs (AMD EPYC, Intel Xeon).", "HSE06-D3(BJ) single point in our DFT code, with a search for lower electronic states, 2 runs (141 to 144 atoms): 16 to 18 s each on one H200.", "ωB97M-V single point in our DFT code, with a search for lower electronic states, 2 runs (141 to 144 atoms): 42 to 44 s each on one H200.", "HSE06-D3(BJ) single point in our DFT code, with a search for lower electronic states (146 atoms): 641 s on 16 vCPUs (Intel Xeon).", "ωB97M-V single point in our DFT code, with a search for lower electronic states (146 atoms): 1,889 s on 16 vCPUs (Intel Xeon).", "search for a molecule's low forms with the learned potential OrbMol-v2, 3 runs (3 to 5 atoms): 7 to 12 s each on 8 vCPUs (AMD EPYC, Intel Xeon).", "r²SCAN+rVV10 relaxation of a molecule in our DFT code, with the learned potential OrbMol-v2 choosing the steps, 3 runs (2 to 5 atoms): 11 to 19 s each on 16 vCPUs (AMD EPYC).", "r²SCAN+rVV10 single point of a molecule in our DFT code, with a search for lower electronic states, 3 runs (2 to 5 atoms): 28 to 36 s each on 8 vCPUs (AMD EPYC).", "rev-vdW-DF2 single point of a molecule in our DFT code, with a search for lower electronic states, 3 runs (2 to 5 atoms): 16 to 20 s each on 8 vCPUs (AMD EPYC).", "RPBE single point of a molecule in our DFT code, with a search for lower electronic states, 3 runs (2 to 5 atoms): 10 to 12 s each on 8 vCPUs (AMD EPYC).", "HSE06-D3(BJ) single point of a molecule in our DFT code, with a search for lower electronic states, 2 runs (2 to 3 atoms): 18 to 22 s each on 8 vCPUs (AMD EPYC).", "ωB97M-V single point of a molecule in our DFT code, with a search for lower electronic states, 2 runs (2 to 3 atoms): 60 to 92 s each on 8 vCPUs (AMD EPYC).", "ωB97M-V single point in our DFT code, with a search for lower electronic states (141 atoms): 42 s on one H100.", "HSE06-D3(BJ) single point of a molecule in our DFT code, with a search for lower electronic states (5 atoms): 8 s on one H200.", "ωB97M-V single point of a molecule in our DFT code, with a search for lower electronic states (5 atoms): 17 s on one H200.", "HSE06-D3(BJ) single point in our DFT code, with a search for lower electronic states (141 atoms): 18 s on one H100.", "r²SCAN+rVV10 single point of the bulk crystal in our DFT code, with a search for lower electronic states (6 atoms): 3 s on 16 vCPUs (AMD EPYC).", "rev-vdW-DF2 single point of the bulk crystal in our DFT code, with a search for lower electronic states (6 atoms): 4 s on 16 vCPUs (AMD EPYC).", "RPBE single point of the bulk crystal in our DFT code, with a search for lower electronic states (6 atoms): 3 s on 16 vCPUs (AMD EPYC).", "HSE06-D3(BJ) single point of the bulk crystal in our DFT code, with a search for lower electronic states (6 atoms): 47 s on 16 vCPUs (AMD EPYC).", "ωB97M-V single point of the bulk crystal in our DFT code, with a search for lower electronic states (6 atoms): 15 s on one H200."]}